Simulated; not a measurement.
{"formula": "Cs2SiTe4", "space_group": "C2/m", "property": "refractive index and optical absorption", "method": {"name": "r²SCAN+rVV10 by independent particles, moved to HSE06's gap, without excitons, local fields, phonons or spin–orbit coupling", "program": "dft", "known_error": "In our tests on 54 crystals with direct gaps over 1.2 eV, it missed the refractive index measured below the gap by 3% on average, while Abbe numbers were about a quarter too high, and absorption near the edge was often only half the measured."}, "notes": ["Local fields, which are strong in a molecule or a molecular ion, would lower the index most along its bonds, and can halve the birefringence. If p, d or f levels of Te form a band edge, spin–orbit coupling mixes them, which can brighten a weak or forbidden transition, though not one that parity forbids, and can shrink the spread between polarisations.", "The onsets share the error of HSE06's gap. In our tests on 150 semiconductors to which it gave 1 to 4 eV, HSE06 missed the measured gap by 0.3 eV on average, and was up to about 1 eV too narrow in ionic ones.", "Coordinates of k are in the reciprocal axes of the conventional cell.", "The remaining notes are on the crystal's structure and ground state.", "The gap in r²SCAN+rVV10 is typically 20 to 30% too narrow, by our tests."], "caution": "Some of these results are doubtful; see the notes after them.", "values": {"refractive_index_at_long_wavelengths": 2.38, "electronic_permittivity": 5.67, "refractive_index_at_589_nm": 2.73, "refractive_index_at_589_nm_by_polarisation": {"at 13° from c": 2.43, "along b": 2.52, "at 19° from a": 3.17}, "birefringence_at_long_wavelengths": 0.412, "birefringence_at_589_nm": 0.741, "abbe_number": null, "onset_of_direct_absorption_at_1_per_μm_eV": 2.43, "onset_above_band_gap_eV": 0.45, "onset_of_direct_absorption_at_10_per_μm_eV": 2.65, "direct_absorption_at_589_nm_per_μm": 0.35, "efficiency_of_an_ideal_solar_cell_0.5_μm_thick_by_direct_absorption_percent": 14.3}, "structure": {"cell": {"a": 16.35, "b": 8.122, "c": 10.694, "beta": 122.04}, "sites": [["Cs", "4i", 0.0942, 0, 0.3579], ["Cs", "4i", 0.3446, 0, 0.2178], ["Si", "4i", 0.341, 0, 0.7959], ["Te", "4i", 0.1803, 0, 0.7671], ["Te", "4i", 0.373, 0, 0.5971], ["Te", "8j", 0.0954, 0.2483, 0.0383]], "relaxed_in": "r²SCAN+rVV10", "starting_structure": "a calculated one from the Open Quantum Materials Database"}, "ground_state": {"method": "r²SCAN+rVV10", "program": "dft", "energy_above_hull_meV_per_atom": 0, "magnetic_order": "none"}, "notes_on_the_results": {"notes": ["Every transition is moved up by 0.47 eV, which makes the least direct gap 2.05 eV, as in HSE06. The band gap in HSE06 is 1.98 eV, and without phonons nothing is absorbed between the two.", "The transition across r²SCAN+rVV10's least direct gap, at the zone-boundary point k = (1, 0, −0.5), is weak: its Kane energy 2|p|²/m is 0.15 eV, as a mean over polarisations. The first transition at that point whose mean Kane energy is 1 eV or more lies 0.87 eV higher.", "Direct absorption that is under 1 per μm, but can still matter in a thick piece, begins at the least direct gap of 2.05 eV.", "Some polarisation reaches 1 per μm at 2.10 eV, and at 2.57 eV all of them do, a spread of 0.48 eV. The first polarisation lies along b and the last at 4° from c, 90° apart. In between, the strongest absorption falls back to 1.2 per μm, at 2.30 eV.", "Up to 9 eV, the mean ε₂, smoothed by 0.1 eV, has peaks of 7.1 at 3.0 eV and 7.6 at 6.4 eV.", "Light of 589 nm lies above the direct gap, so the index there is the real part of a complex one, which we haven't tested and which can change fast with the wavelength. The mean index rises by 0.5649 from 656 to 486 nm, for an Abbe number of 3.1, which doesn't count, since the crystal absorbs at or near those wavelengths.", "Sunlight (AM1.5G) offers 15.0 mA/cm² above the band gap of 1.98 eV, of which a film 500 nm thick on a mirror, with no reflection at its front, absorbs 9.3 by direct transitions. With only the radiative loss of a perfect absorber with that gap, a film's efficiency would be 14.3%.", "Spin–orbit coupling, which is left out, narrows the least direct gap by 0.06 eV, and may move the onsets by as much."]}, "run_times": {"this_property": ["HSE06 single point with band energies (14 atoms, 18 k-points, bands at 4 k-points): 39 s on 32 vCPUs (Intel Xeon).", "r²SCAN+rVV10 single point with independent-particle optics (14 atoms, 30 k-points, 186 bands, k·p interpolation between the k-points): 2.8 min on 4 vCPUs (Intel Xeon).", "r²SCAN+rVV10 single point with independent-particle optics (14 atoms, 30 k-points, 1 k-point for the optics, 32 empty bands): 97 s on 4 vCPUs (Intel Xeon).", "Together these used 38 vCPU-minutes."]}}